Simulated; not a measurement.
{"formula": "La4SbS3", "space_group": "Pmmm", "property": "plasma frequency and Fermi velocity", "method": {"name": "r²SCAN+rVV10", "program": "The DFT code and BoltzTraP2 26.3.1", "known_error": "In our tests on 28 metals, its plasma frequencies missed the measured ones by 13% in the median and were mostly too high, most of all in the magnets Fe and FeSn, at 1.7 and 2.6 times the measured."}, "notes": ["BoltzTraP2 interpolated the bands from 1104 irreducible k-points. The sums over the Fermi surface are at 300 K, without spin–orbit coupling. The plasma frequency is Drude's, unscreened. All electrons are taken to have one mean free path λ, which isn't calculated. Correlations that make electrons heavier are left out."], "values": {"plasma_frequency_eV": 4.17, "rms_fermi_velocity_1e5_m_per_s": 6.1, "resistivity_times_mean_free_path_1e-16_ohm_m2": 17.7, "lowest_plasma_frequency_eV": 3.29, "highest_plasma_frequency_eV": 4.8, "resistivity_times_mean_free_path_along_best_axis_1e-16_ohm_m2": 13.9, "resistivity_times_mean_free_path_along_worst_axis_1e-16_ohm_m2": 27.0}, "structure": {"cell": {"a": 4.263, "b": 6.077, "c": 8.56}, "sites": [["La", "1a", 0, 0, 0], ["La", "1c", 0, 0, 0.5], ["La", "2t", 0.5, 0.5, 0.2694], ["Sb", "1e", 0, 0.5, 0], ["S", "1g", 0, 0.5, 0.5], ["S", "2s", 0.5, 0, 0.2532]], "relaxed_in": "r²SCAN+rVV10", "starting_structure": "a calculated one from the Alexandria database"}, "ground_state": {"method": "r²SCAN+rVV10", "program": "dft", "energy_above_hull_meV_per_atom": 62, "magnetic_order": "none"}, "notes_on_the_results": {"notes": ["The plasma frequency is 4.80 eV along b, 4.27 along a and 3.29 along c, with a root mean square of 4.17. On their own k-mesh, these sums have 0.50 states per eV and atom at the Fermi level.", "The resistivity times λ is 13.9 × 10⁻¹⁶ Ω m² along b, 16.5 along a and 27.0 along c, with a harmonic mean of 17.7."]}, "run_times": {"this_property": ["r²SCAN+rVV10 single point with band energies, 7 runs (8 atoms, 210 k-points): from 10 s (bands at 69 k-points) to 28 s (bands at 1,104 k-points) on 16 vCPUs (AMD EPYC), summing to 1.8 min.", "BoltzTraP2, band interpolation and Boltzmann transport, 4 runs (8 atoms, 5 bands): from 6 s (69 irreducible k-points) to 10 s (1,104 irreducible k-points) on 4 vCPUs (AMD EPYC), summing to 28 s.", "Together these used 31 vCPU-minutes."]}}